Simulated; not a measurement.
{"formula": "Sr5MgIn4", "space_group": "P4/mmm", "property": "orbital make-up of the electronic states", "method": {"name": "r²SCAN, with Löwdin's projections of the states", "program": "our DFT code", "known_error": "In our tests on 61 crystals, our DFT code and VASP agreed within 0.05 eV on a centre and 1 point on a share nine times in ten, but another choice of orbitals often changes a share by 10 to 60% of itself, and typically moves a centre by 0.1 eV, or by 0.3 for an early metal's d and 0.7 for a metal's p."}, "notes": ["Our DFT code projects the states on free atoms' orbitals, made orthogonal by Löwdin's method, and our own script averages over energy, so counts and shares are approximate.", "A shell's centre is the mean energy of the middle 80% of its filled states, over all its element's atoms, and its marks are the means around their 10% and 90% points. Its count includes its share of the bonds, so a formally empty shell has one too.", "Energies are from the Fermi level, and states are counted down to −17 eV. A shell may have gaps between its marks, so its centre is a mean and needn't be a level. Weight in a distant band can pull a mark far out, and the centre too.", "Densities of states are of both spins, and are converged to about 5%, except beside narrow peaks and in dips. Those at the Fermi level are averaged over about 0.1 eV, so beside a steep edge they take in its tail.", "The rest of the states lies in shells that aren't named, such as most elements' outer s, or in no orbital, as between the atoms. Most metals' empty p shells aren't projected on, so their neighbours' counts and shares take in part of that weight.", "The empty d shell of Sr is projected on for the shares, and not for the counts.", "The d shell of Sr is wide enough to take in part of the neighbours' states, so its weight at the Fermi level can be too high.", "These states are calculated without spin–orbit coupling, which would split In 5p."], "structure": {"cell": {"a": 4.081, "c": 20.441}, "sites": [["Sr", "1a", 0, 0, 0], ["Sr", "2g", 0, 0, 0.1967], ["Sr", "2g", 0, 0, 0.3923], ["Mg", "1d", 0.5, 0.5, 0.5], ["In", "2h", 0.5, 0.5, 0.0978], ["In", "2h", 0.5, 0.5, 0.2966]], "relaxed_in": "r²SCAN", "starting_structure": "a calculated one from the Alexandria database"}, "values": {"filled_shells": {"In 5s": {"electrons_per_atom": 1.6, "centre_eV": -5.16, "lower_mark_eV": -6.1, "upper_mark_eV": -2.9}, "In 5p": {"electrons_per_atom": 2.7, "centre_eV": -1.19, "lower_mark_eV": -3.2, "upper_mark_eV": -0.3}}, "states_at_the_fermi_level_per_eV_per_atom": 0.57, "mean_states_per_eV_per_atom_in_ranges_from_the_fermi_level": {"−1.5 to 0 eV": 0.72, "−0.3 to 0 eV": 0.58, "0 to 0.3 eV": 0.55, "0 to 1.5 eV": 0.54}, "shares_at_the_fermi_level_percent": {"In 5p": 44, "Sr 4d": 42, "In 5s": 3, "the rest": 11}, "states_at_the_fermi_level_per_eV_per_atom_of_its_element": {"Sr 4d": 0.48, "In 5s": 0.039, "In 5p": 0.63}}, "ground_state": {"method": "r²SCAN", "program": "our DFT code", "energy_above_hull_meV_per_atom": 38, "magnetic_order": "none"}, "notes_on_the_results": {"notes": ["Within 1.5 eV of the Fermi level the density of states, per eV and atom and averaged over about 0.1 eV, is highest (0.94) at −1.35 eV. Within 1.5 eV of the Fermi level it is lowest (0.49) at +0.50 eV."]}, "run_times": {"this_property": ["Our DFT code, r²SCAN single point with density of states, 2 runs (10 atoms, 243 k-points, 1,024-point k-mesh for the density of states): 24 to 25 s each on 16 vCPUs (AMD EPYC).", "Of these, the runs added for the analysis of the shells (methods run: r²SCAN) used 6.7 vCPU-minutes.", "Of these, the runs added for the analysis of the Fermi level (methods run: r²SCAN) used 6.4 vCPU-minutes.", "A calculation may also rest on runs that weren't added for it."]}}